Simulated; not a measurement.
{"formula": "MgMnAs2O7", "space_group": "P2_1/c", "property": "Bader charges", "method": {"name": "r²SCAN+U (U = 1.7 eV on Mn), with Bader's analysis of the density", "program": "our DFT code", "known_error": "In our tests on over 100 crystals, our DFT code's and VASP's mean charges of an element differed by 0.01 e in the median, and by about 0.3 e at most, in perchlorates, where our DFT code's match a calculation with all the electrons."}, "notes": ["Sites are numbered by element in the order of the structure's list, and are given only where an element's atoms differ by 0.05 e or more.", "A Bader charge is not an oxidation state: in a salt it's usually smaller, and in an alloy it also counts how the atoms share the space.", "Our own script averages the atoms' charges, and gives any maximum of the density on a bond between two like atoms of a non-metal or metalloid to those atoms.", "The remaining notes are on the crystal's structure and ground state.", "In our tests on oxides of divalent Mn or Ni, the gap in r²SCAN with a U was mostly too narrow, by up to 1.8 eV.", "r²SCAN+U can choose the wrong magnetic order, or give one to a crystal that really has none."], "values": {"mean_charges_e": {"Mg": 1.78, "Mn": 1.6, "As": 2.88, "O": -1.31}, "charges_of_unlike_sites_e": {"O1": -1.34, "O2": -1.28, "O3": -1.32, "O4": -1.29, "O5": -1.32, "O6": -1.31, "O7": -1.3}, "mean_basin_volumes_Å3": {"Mg": 4.9, "Mn": 10.8, "As": 7.3, "O": 14.9}}, "structure": {"cell": {"a": 7.269, "b": 8.67, "c": 9.561, "beta": 116.77}, "sites": [["Mg", "4e", 0.2413, 0.0632, 0.122], ["Mn", "4e", 0.2587, 0.0556, 0.6253], ["As", "4e", 0.0225, 0.7387, 0.7151], ["As", "4e", 0.4793, 0.7449, 0.0393], ["O", "4e", 0.0048, 0.5814, 0.6087], ["O", "4e", 0.0354, 0.5985, 0.126], ["O", "4e", 0.1462, 0.2472, 0.71], ["O", "4e", 0.2486, 0.6964, 0.8807], ["O", "4e", 0.3561, 0.2461, 0.0393], ["O", "4e", 0.4571, 0.5921, 0.6226], ["O", "4e", 0.4933, 0.0876, 0.3507]], "relaxed_in": "r²SCAN+U (U = 1.7 eV on Mn)", "starting_structure": "a calculated one from the Alexandria database"}, "ground_state": {"method": "r²SCAN+U", "program": "our DFT code", "energy_above_hull_meV_per_atom": 0, "magnetic_order": "antiferromagnetic"}, "run_times": {"this_property": ["Our DFT code, r²SCAN+U single point with Bader charges (44 atoms, 72 k-points, spin-polarised): 3.0 min on 16 vCPUs (Intel Xeon)."]}}